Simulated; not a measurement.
{"formula": "ZnV2O6", "space_group": "C2/m", "property": "point defect", "of": {"defect": "interstitial H"}, "method": {"name": "HSE06 supercell at one k-point, with the atoms held where r²SCAN left them after a search in PBEsol, and corrected for its size", "program": "VASP 6.6.1, with our DFT code for the band gap and the permittivities, and pydefect 0.10.1 for the correction", "known_error": "This sort of defect wasn't checked systematically, but donors' levels deeper than 0.1 eV were 0.3 eV from measured ones on average, and anion vacancies' 0.5 eV."}, "notes": ["Charges from +1 to −1 were calculated, in a supercell of 72 atoms whose images lie 9.6 Å apart. There, at one mean-value k-point, away from Γ, VASP relaxed eleven defect structures with PBEsol, and then, with r²SCAN, the best at each charge that the defect held. A relaxation stops, often at its first step in the second functional, once it is predicted to gain under 4 meV more in the first or 8 meV in the second, and that gain is counted. One that runs out of steps may have up to 50 meV left. The size correction (after Kumagai and Oba) uses a static permittivity of 10 to 27 by axis.", "Only its likeliest places were calculated, so a lower one may have been missed. Only the nearest neighbours are listed, so longer bonds may be left out.", "In such a compound of V, HSE06's gap may be too wide as well as too narrow, and the levels' depths err with it.", "The remaining notes are on the crystal's structure and ground state.", "A measured crystal that otherwise matches it is reported with a distortion to a lower symmetry, which the calculated one lacks.", "In our tests on thirteen oxides of pentavalent V, the gap in r²SCAN was from 13% narrower than the measured one to 30% wider, and more often wider."], "caution": "Some of these results are doubtful; see the notes after them.", "values": {"host_band_gap_eV": 3.82, "stable_charges": [1, 0], "transition_levels": [{"charges": "+1/0", "above_valence_band_eV": 2.09, "below_conduction_band_eV": 1.72}]}, "structure": {"cell": {"a": 9.265, "b": 3.477, "c": 6.633, "beta": 110.34}, "sites": [["Zn", "2a", 0, 0, 0], ["V", "4i", 0.1958, 0, 0.6607], ["O", "4i", 0.0379, 0, 0.7276], ["O", "4i", 0.3059, 0, 0.4325], ["O", "4i", 0.3458, 0, 0.8888]], "relaxed_in": "r²SCAN", "starting_structure": "a measured one from the Crystallography Open Database"}, "ground_state": {"method": "r²SCAN", "program": "our DFT code", "energy_above_hull_meV_per_atom": 4, "magnetic_order": "none"}, "notes_on_the_results": {"notes": ["VASP then ran HSE06 on two of the defect's structures and on the perfect cell, with the atoms held. Those are the states that were stable in r²SCAN or might become so, and the hybrid hasn't tested any other charge. The valence-band top is the perfect cell's highest level, moved by r²SCAN's step from its k-point to the true top, and the gap of 3.8 eV is HSE06's by our DFT code.", "As the Fermi level rises through the gap, the defect's charge goes from +1 to 0. (+1/0) lies 2.09 eV above the valence-band top and 1.72 eV below the conduction-band bottom. No negative state was found to be stable in the gap.", "Counting from the valence-band top, the study from r²SCAN's energies, in the same gap, has (+1/0) at 2.44 eV.", "At a charge of +1, it has 1 O at 1.00 Å. At a charge of 0, with one unpaired electron and 85% of the atoms' spin on one V, it has 1 O at 0.99 Å.", "At a charge of 0, HSE06 leaves a force of 0.8 eV/Å, net of any in the perfect cell, on an atom, so that state might gain up to some tenths of an eV by relaxing.", "The remaining notes are on the crystal's structure and ground state.", "The crystal's relaxation began in space group C2 with 9 atoms in the primitive cell, and ended within 0.03 Å of the higher symmetry of space group C2/m."]}, "run_times": {"this_property": ["Our DFT code, r²SCAN single point (9 atoms, 108 k-points): 6 s on 4 vCPUs (AMD EPYC).", "Our DFT code, HSE06 single point with band energies (9 atoms, 108 k-points, bands at 5 k-points): 45 s on 16 vCPUs (AMD EPYC).", "Our DFT code, r²SCAN single point with band energies (9 atoms, 240 k-points, bands at 4 k-points): 20 s on 4 vCPUs (Intel Xeon).", "Our DFT code, r²SCAN DFPT Γ-point phonons, permittivity and Born charges with their ground state (9 atoms, 144 k-points, further k-points of its own for the field's response): 17 s on 16 vCPUs (AMD EPYC).", "pydefect, finite-size charge corrections, 12 runs: 2 to 3 s each on 4 vCPUs (Intel Xeon), summing to 28 s.", "Its runs, timed or not, include those on the perfect crystal, and the semilocal search for the defect's structures."]}}